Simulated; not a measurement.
{"formula": "BaPt", "space_group": "P6_3/mmc", "property": "electron–phonon coupling and superconductivity", "method": {"name": "Harmonic phonons and their coupling to the electrons by linear response in r²SCAN, without spin–orbit coupling, and then the isotropic Eliashberg equations, with an assumed μ* of 0.13, the conventional value (arXiv:cond-mat/9604124), which we take at the phonons' root mean square energy", "program": "dft", "known_error": "In our tests on 39 superconductors it gave 0.3 to 5.5 times the measured transition temperature, and typically 1.3 times, on 20 its λ was typically 1.5 times the value inferred from experiment, and a few metals that hardly superconduct, or don't, got transitions of up to 12 K."}, "notes": ["The mesh of phonons stands for a supercell 15 Å wide. The electrons' smearing of 0.4 eV, with which the phonons were calculated, can hide a weak charge-density wave. For the sums over the Fermi surface, the phonons and their coupling were interpolated onto a much denser mesh.", "Spin–orbit coupling is left out, which may matter with Pt.", "A transition temperature of zero means that none was found down to 0.1 K."], "caution": "Some of these results are doubtful; see the notes after them.", "structure": {"cell": {"a": 5.082, "c": 5.452}, "sites": [["Ba", "2c", "1/3", "2/3", 0.25], ["Pt", "2a", 0, 0, 0]], "relaxed_in": "r²SCAN", "starting_structure": "a measured one from the Crystallography Open Database"}, "values": {"electron_phonon_coupling_lambda": 0.13, "lambda_by_the_element_that_moves": {"Ba": 0.06, "Pt": 0.06}, "three_lowest_branches_share_of_lambda_percent": 44, "most_strongly_coupled_share_of_the_zone_that_gives_half_of_lambda_percent": 24, "superconducting_temperature_K": 0.0, "superconducting_temperature_at_other_mu_star_K": {"0.10": 0, "0.16": 0}, "superconducting_temperature_anisotropic_K": 0.0, "sommerfeld_coefficient_with_phonon_enhancement_mJ_per_K2_per_mol_of_formula_units": 1.2, "states_of_both_spins_at_fermi_level_per_eV_per_atom": 0.23, "plasma_energy_eV": 2.3, "root_mean_square_fermi_speed_1e6_m_per_s": 0.53, "coupling_weighted_logarithmic_mean_phonon_energy_meV": 7.4, "coupling_weighted_root_mean_square_phonon_energy_meV": 8.5, "lambda_times_mean_square_phonon_energy_meV2": 9.1, "phonon_energy_below_which_half_of_lambda_lies_meV": 7.4, "highest_phonon_energy_meV": 18}, "ground_state": {"method": "r²SCAN", "program": "dft", "energy_above_hull_meV_per_atom": 0, "magnetic_order": "none"}, "notes_on_the_results": {"notes": ["The density of states is averaged over much less than 0.1 eV, and a mean over that range differs from it.", "With an eighth of the points on the mesh for the Fermi surface, λ comes out 1% higher. The full mesh's density of states is within 3% of the converged one. The phonons' own mesh wasn't refined. The phonons were calculated directly at none of the wavevectors that would double the primitive cell, so an instability there could be missed.", "The remaining notes are on the crystal's structure and ground state.", "Learned potentials relaxed some other structures of this formula and put them higher, and DFT didn't calculate them, so one may still be lower."]}, "run_times": {"this_property": ["r²SCAN single point (4 atoms, 5×5×5 k-mesh): 4 s on 4 vCPUs (AMD EPYC).", "r²SCAN relaxation (4 atoms, 448 k-points, 4 steps): 8 s on 4 vCPUs (AMD EPYC).", "r²SCAN relaxation (4 atoms, 2,028 k-points, 4 steps): 8 s on 16 vCPUs (Intel Xeon).", "r²SCAN DFPT electron–phonon coupling with its ground state, Boltzmann resistivity and Eliashberg equations (4 atoms, 6×6×6 k-mesh, 3×3×3 q-mesh, 16×16×16 fine k- and q-mesh): 9.1 min on 16 vCPUs (Intel Xeon).", "Together these used 2.5 vCPU-hours."]}}